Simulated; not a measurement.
{"formula": "Be2SiO4", "space_group": "R-3", "property": "large polarons", "method": {"name": "r²SCAN, by Fröhlich's model and Feynman's solution of it, from the band masses, the Born charges and the vibrations at Γ", "program": "dft", "known_error": "In our tests on six simple semiconductors and halides, the electrons' coupling lay within 20% of the value that follows from measurements in five (listed by Devreese, arXiv:cond-mat/0004497) and was half of it in CuCl (whose measured phonon we took from memory), and holes, edges of d or f bands and compounds of Pb, Bi or Po weren't tested."}, "notes": ["Masses are in electron masses, at the polar phonons' energy from each band edge, and α is the Fröhlich coupling. The model leaves out short-range forces, which can trap a carrier whatever its α.", "Here k is in the reciprocal vectors of the cell that is given.", "The remaining notes are on the crystal's structure and ground state.", "The gap in r²SCAN is typically 20 to 30% too narrow, by our tests."], "structure": {"cell": {"a": 12.465, "c": 8.241}, "sites": [["Be", "18f", 0.0156, 0.21, 0.4156], ["Be", "18f", 0.0174, 0.2117, 0.0844], ["Si", "18f", 0.0159, 0.2115, 0.7499], ["O", "18f", 0, 0.6671, 0.5834], ["O", "18f", 0.0868, 0.2089, 0.5847], ["O", "18f", 0.0881, 0.2095, 0.2498], ["O", "18f", 0.0877, 0.2098, 0.9152]], "relaxed_in": "r²SCAN", "starting_structure": "a measured one from the Crystallography Open Database"}, "values": {"electron_frohlich_coupling": 1.49, "electron_polaron_binding_meV": 189, "electron_polaron_mass_m_e": 0.7, "hole_frohlich_coupling": 3.69, "hole_polaron_binding_meV": 483, "hole_polaron_mass_m_e": 12, "mean_longitudinal_polar_phonon_meV": 124}, "ground_state": {"method": "r²SCAN", "program": "dft", "energy_above_hull_meV_per_atom": 0, "magnetic_order": "none"}, "notes_on_the_results": {"notes": ["ε∞ is 2.74 and ε₀ is 5.93, and 1/ε∞ − 1/ε₀, as a mean over directions, is 0.196. The longitudinal polar modes that screen most lie between 101 and 139 meV.", "Electrons, at Γ: the conductivity mass is 0.53, and α uses ⟨√m⟩² = 0.52. Summed over the polar modes, α is 1.49, and with a mean phonon of 124 meV the length √(ħ/2mω) is 7.7 Å. The polaron is bound by 189 meV, and its mass is 0.70.", "Holes, at a point near k = (0, 0, 0.39): the conductivity mass is 4.8, and α uses ⟨√m⟩² = 3.2. Summed over the polar modes, α is 3.69, and with a mean phonon of 124 meV the length √(ħ/2mω) is 3.1 Å. The polaron is bound by 483 meV, and its mass is 12. With the band's anisotropy, the coupling adds to the polaron's mass, to first order, as α = 4.11 would in a round band. By direction and band, the masses run from about 2.0 to 6.1 or more, so one mass stands for them only roughly. So heavy a carrier, with so short a length, may really be a small polaron, which this model doesn't describe. Many carriers would lie further from the edge than the band was followed, so the conductivity mass and the polaron's mass are rough. The band is no ellipsoid, and by a rough estimate its warping could change the polaron's mass by a tenth to a fifth. At Γ the valence bands are within 0.05 eV of this edge, which a parabola with that conductivity mass wouldn't be, so the holes' values are rough.", "Each band within 0.12 eV of an edge is calculated out to 0.4 Å⁻¹ from it, and interpolated smoothly between the calculated directions. The conductivity mass is from the carriers' mean squared speed in those bands, by Boltzmann's weights. Their kT is set to two fifths of the phonons' energy, so that a parabolic band's current would be carried at that energy.", "For the coupling and the range of masses, a band is taken as a parabola in each direction, which understates α and the polaron's mass where it flattens further out. Where it doesn't reach the phonons' energy, the parabola is fitted where it comes nearest to that, and is rough. In the coupling, a split-off band counts by its Boltzmann factor at 300 K, or is left out if it's over 0.04 eV away and flat in some direction. A polaron's mass is the conductivity mass times the factor that Feynman's whole solution gives for the ellipsoid that best fits its band."]}, "run_times": {"this_property": ["r²SCAN DFPT Γ-point phonons, permittivity and Born charges with their ground state (42 atoms, 3×3×3 k-mesh, further k-points of its own for the field's response): 47 s on 16 vCPUs (AMD EPYC).", "r²SCAN single point with band energies, 2 runs (42 atoms, 3×3×3 k-mesh): 13 s (bands at 77 k-points) and 30 s (bands at 134 k-points) on 16 vCPUs (AMD EPYC).", "r²SCAN single point with band energies (42 atoms, 3×3×3 k-mesh, bands at 1 k-point): 9 s on 4 vCPUs (AMD EPYC).", "Together these used 25 vCPU-minutes."]}}